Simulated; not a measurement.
{"series": "Si2H6* + Cl* → SiH3SiH2* + HCl* on CoSi(100)", "what_changes": "the layer that covers the face", "about": "These values are gathered from the members' own records, and the series may have further members that aren't given here. A pair of members is compared in the methods that have both. The methods disagree on it if two put it in opposite orders, each by more than any stated margin, and it's otherwise too close to tell if one is within that margin. Signs are counted likewise. A percentage is null where the mean size is within the margin. Agreement between methods doesn't show that they're right.", "quantities": [{"quantity": "the top above the reactants, in eV", "methods_and_checks": ["Plane-wave PAW DFT. rev-vdW-DF2 made the structures and vibrations, from starts that learned potentials proposed, and r²SCAN+rVV10, optB88-vdW and RPBE are single points on those structures. optB88-vdW is close kin to rev-vdW-DF2, so their agreement shows little. RPBE has no dispersion, so it binds large fragments too weakly, to the slab and to each other. A star marks what is adsorbed. Energies are electronic, with no zero-point energy unless they say so. PET-MAD ran with D3 dispersion. A covered cell keeps its whole layer, and no barrier to getting through that is counted. Against 15 barriers of small molecules on Ru, Rh, Ir and NiAl, derived from measurements (three are those of functionals that match molecular beams, one of them RPBE), the mean absolute error was 0.41 eV (46% of the mean size) in rev-vdW-DF2, 0.50 (55%) in r²SCAN+rVV10, 0.35 (39%) in optB88-vdW and 0.16 (18%) in RPBE. On average rev-vdW-DF2 put the 7 from the gas 0.56 eV (77%) too low, the 5 splittings on the surface 0.29 eV (31%) too low and the 3 recombinations 0.28 eV (22%) too high. In rev-vdW-DF2, 29 differences between them of over 0.2 eV (0.87 on average) were 58% off, and 86% had the right sign. So rev-vdW-DF2 missed our pass mark (0.2 eV and 25%, with differences under 50% off and 85% right in sign). RPBE met it. Trends between faces are barely tested. No measured case had a halogen, a precursor or a large ligand, or was on Mo or a silicide. That check is of clean faces. Among spectators only two values were checked, water's binding among O on Ru and CO's barrier to burning among O on Rh (with 0.44 of a layer, against the measured 0.5), and the mean absolute error was 0.18 eV (20% of the mean size) in rev-vdW-DF2, 0.33 (37%) in r²SCAN+rVV10, 0.18 (21%) in optB88-vdW and 0.27 (30%) in RPBE. These are too few for a pass."], "members": [{"member": "none", "rev-vdW-DF2": 0.78, "r²SCAN+rVV10": 0.9, "optB88-vdW": 0.83, "RPBE": 0.86}, {"member": "Cl*, 10 in the cell, or 8.5 a nm²", "note": "Its own record lists doubts. ", "rev-vdW-DF2": 1.58, "r²SCAN+rVV10": 1.53, "optB88-vdW": 2.01, "RPBE": 2.62}], "agreement": {"margin": 0.05, "all methods but RPBE": {"on_each_member's_sign": {"agree": 2, "disagree": 0}, "on_each_pair's_order": {"agree": 1, "disagree": 0}}, "all methods": {"on_each_member's_sign": {"agree": 2, "disagree": 0}, "on_each_pair's_order": {"agree": 1, "disagree": 0}}, "r²SCAN+rVV10 against rev-vdW-DF2": {"on_each_member's_sign": {"agree": 2, "disagree": 0}, "on_each_pair's_order": {"agree": 1, "disagree": 0}, "mean_difference": 0.035, "mean_absolute_difference_as_percent_of_the_mean_size": 7.2, "mean_absolute_difference_in_changes_between_members_as_percent_of_their_mean_size": 21.3}, "optB88-vdW against rev-vdW-DF2": {"on_each_member's_sign": {"agree": 2, "disagree": 0}, "on_each_pair's_order": {"agree": 1, "disagree": 0}, "mean_difference": 0.24, "mean_absolute_difference_as_percent_of_the_mean_size": 20.3, "mean_absolute_difference_in_changes_between_members_as_percent_of_their_mean_size": 47.5}, "RPBE against rev-vdW-DF2": {"on_each_member's_sign": {"agree": 2, "disagree": 0}, "on_each_pair's_order": {"agree": 1, "disagree": 0}, "mean_difference": 0.56, "mean_absolute_difference_as_percent_of_the_mean_size": 47.5, "mean_absolute_difference_in_changes_between_members_as_percent_of_their_mean_size": 120.0}}}]}